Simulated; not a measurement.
{"material": "amorphous SiO₂/largely crystalline HfO₂ with an oxide layer of 75% In and 25% La", "family": "dipole layers between amorphous silica and largely crystalline hafnia", "design": {"dopant": "La", "codopant": "In", "share": 75}, "added_cations_1e14_per_cm2": {"In": 5.44, "La": 1.81}, "method": "Learned potentials made this structure. NEP89 quenched the two films, and PET-MAD relaxed them, and then, with every mass set to 25 u, melted the middle of the stack at 5000 K, held it at 3200 K for 4.5 ps, cooled it to 1400 K in 9 ps and then to 100 K, and relaxed it. r²SCAN at 500 eV (PAW, Γ point, dipole correction) then relaxed it for up to 12 steps, towards 0.12 eV/Å. Atoms tagged 0 stayed where the potentials put them, and those tagged 2 moved as one body. The undoped stacks' and crystalline oxides' values were calculated beforehand in the DFT code, with the same PAW files. A threshold shift is the vacuum step of a blank, which is the same stack with a layer of HfO₂, less this stack's.", "check_against_measurements": "This method missed its check: for six elements, differences between mean shifts were 0.32 V off, where 0.25 was allowed and predicting no change gives 0.44. That supports a large change's direction, and not its size. The other quantities are unchecked. No measured shift was compared for In.", "limits": "There is no silicon channel, gate metal or fixed charge, and the layer was put at the interface by hand. The potentials have no explicit long-range electrostatics. PET-MAD's energies favour large dipoles more than r²SCAN's do, so it probably exaggerates differences between layers. The slab's free faces can set its gap. The melt's height is fixed by an assumed volume for each oxide, which the added thickness mostly repeats.", "note": "This is one small glass. Its step scatters from glass to glass by 0.6 to 1.2 V, depending on the layer, so only the mean of many is a prediction. A state's shares are as the DFT code divides it among the atoms, and another division would give other shares.", "zero_of_the_shifts": "The blank only adds HfO₂ to HfO₂, which should shift nothing, yet its vacuum step lies 0.26 ± 0.05 V from that of the stack with no layer, for an unknown cause. So the zero of these shifts is unsure by about that much, and those from the blank were mostly more negative than the measured ones. This layer's mean shift is negative from the blank and positive from the stack with no layer, so the calculation doesn't show which way it moves a threshold.", "threshold_shift_of_all_cells_V": {"mean": -0.252, "standard_error": 0.069, "cells": 127, "mean_from_the_stack_with_no_layer": 0.016}, "r2SCAN": {"vacuum_step_hafnia_less_silica_eV": -1.878, "slab_gap_eV": 2.67, "highest_filled_state_shares": {"O": 0.95, "Si": 0.03, "Hf": 0.0, "In": 0.01, "La": 0.01}, "lowest_empty_state_shares": {"O": 0.5, "Si": 0.0, "Hf": 0.12, "In": 0.37, "La": 0.0}, "threshold_shift_V": 0.851, "largest_force_left_eV_per_angstrom": 0.064, "dopants": {"In": {"effective_coordination_number": 4.47, "oxygen_bond_angstrom": 2.131, "share_of_its_oxygens_on_Si": 0.15, "share_of_its_oxygens_on_Hf": 0.85}, "La": {"effective_coordination_number": 6.15, "oxygen_bond_angstrom": 2.486, "share_of_its_oxygens_on_Si": 0.14, "share_of_its_oxygens_on_Hf": 0.79}}, "Si_O_Si_bridges": 44, "oxygens_on_one_Si": 8, "O_O_bonds": 0}, "structure_from_the_learned_potentials": {"cell_angstrom": [10.5, 10.5, 29.0], "elements": "O Si O Si O O O O O O Si O Si O O O O Si O Si O O O Si O O Si O O O O Si Si Si O O Si O Si O O O O O O O Si Si Si O Si O Si Si O Si O O O O Si O Si Si O O O O O O Si O O Hf O O O O O O O Hf O O Hf O O Hf Hf Hf Hf O O O O O Hf O O O O O Hf O Hf Hf Hf O Hf O Hf Hf O O O Hf O Hf Hf O O O O Hf O O O O O O Hf O O Hf O O Hf O O Hf Hf O O O In In O In O O O O O La O In O In O La O O In O", "tags": "10001100010110110101101110011001111100011100111000100111100001000000010011211212221112221112221121211221212112211211211221221222211222112112221111111111111111111111", "positions_angstrom": [[1.293, 3.022, 10.181], [8.499, 0.38, 6.367], [6.005, 5.307, 7.959], [9.253, 5.872, 6.902], [7.207, 2.534, 11.933], [7.005, 3.938, 9.841], [2.183, 1.842, 8.148], [8.112, 10.235, 7.81], [0.698, 2.908, 6.227], [6.431, 9.167, 9.573], [9.8, 2.844, 7.074], [9.96, 6.145, 10.514], [0.965, 1.744, 9.245], [5.594, 0.103, 7.34], [1.098, 1.93, 12.502], [8.686, 0.562, 11.037], [1.512, 9.627, 7.816], [6.526, 8.127, 10.837], [10.091, 1.973, 8.411], [9.042, 7.237, 9.742], [4.366, 4.017, 9.703], [7.318, 10.379, 5.355], [6.612, 1.146, 9.588], [4.051, 4.62, 11.177], [6.231, 0.318, 12.214], [7.854, 5.862, 6.07], [1.434, 7.113, 6.052], [10.441, 9.912, 12.497], [2.78, 8.295, 9.796], [1.994, 0.681, 5.787], [9.397, 4.352, 7.44], [9.995, 10.098, 10.938], [9.804, 6.628, 14.745], [1.475, 3.276, 11.76], [9.937, 6.57, 13.127], [4.999, 7.741, 11.158], [5.011, 2.874, 6.152], [5.503, 6.865, 5.852], [4.252, 7.87, 5.859], [7.496, 6.987, 10.181], [2.729, 8.183, 12.499], [0.672, 0.404, 10.117], [9.069, 6.907, 8.165], [4.816, 9.271, 5.144], [9.608, 8.716, 10.15], [3.211, 5.986, 11.063], [6.999, 4.076, 11.456], [2.5, 8.381, 8.208], [2.096, 2.129, 6.543], [8.59, 2.023, 6.344], [3.384, 7.609, 11.161], [5.71, 4.23, 5.571], [5.738, 3.947, 8.835], [9.761, 5.48, 11.964], [8.242, 4.878, 12.092], [7.14, 1.06, 11.134], [3.057, 3.662, 12.068], [1.685, 7.072, 7.672], [0.053, 6.23, 5.934], [9.991, 10.393, 6.061], [1.025, 9.971, 6.286], [5.532, 4.69, 11.9], [6.66, 10.376, 8.522], [6.28, 5.552, 6.358], [3.852, 8.416, 7.326], [5.303, 1.534, 5.27], [3.381, 3.003, 6.118], [5.571, 2.79, 7.696], [1.128, 8.597, 5.458], [0.427, 4.406, 12.221], [5.718, 0.02, 5.717], [2.946, 6.941, 5.367], [10.265, 5.266, 15.504], [9.811, 9.337, 19.442], [6.46, 9.257, 22.036], [7.312, 5.684, 17.747], [5.102, 4.672, 16.9], [6.457, 4.01, 22.038], [3.198, 8.662, 19.392], [8.21, 3.684, 23.849], [8.21, 8.935, 23.85], [4.708, 5.124, 22.331], [1.16, 2.65, 15.044], [1.067, 0.052, 20.117], [9.931, 6.128, 19.679], [9.958, 9.258, 22.033], [1.216, 1.242, 23.796], [8.208, 10.373, 22.323], [2.488, 1.36, 16.111], [3.058, 0.192, 19.512], [6.944, 5.066, 15.83], [9.962, 1.283, 21.842], [4.71, 1.242, 23.796], [2.956, 4.011, 22.039], [3.397, 0.229, 17.532], [9.994, 4.559, 18.377], [4.71, 10.372, 22.324], [2.706, 5.289, 15.363], [1.207, 3.682, 23.856], [6.481, 0.352, 17.786], [5.267, 7.579, 17.914], [6.459, 6.534, 21.847], [2.958, 7.788, 23.428], [5.548, 6.472, 15.102], [2.958, 2.535, 23.423], [4.133, 3.878, 18.627], [9.959, 2.537, 23.424], [2.975, 3.215, 16.936], [0.174, 0.885, 13.832], [1.204, 8.935, 23.85], [1.209, 5.122, 22.331], [1.092, 4.102, 16.369], [6.009, 3.039, 19.059], [2.961, 1.288, 21.836], [8.189, 10.307, 20.24], [2.666, 6.84, 19.733], [4.705, 3.682, 23.852], [6.702, 1.063, 19.565], [4.025, 6.529, 16.502], [9.962, 4.007, 22.037], [8.202, 1.245, 23.794], [0.704, 7.676, 19.415], [1.215, 6.494, 23.8], [1.208, 10.374, 22.323], [8.549, 7.67, 19.417], [2.963, 6.538, 21.844], [2.957, 9.262, 22.041], [9.958, 6.534, 21.846], [8.211, 6.494, 23.802], [9.73, 10.154, 17.755], [7.896, 3.918, 18.542], [6.457, 1.284, 21.838], [4.71, 8.931, 23.85], [6.46, 7.786, 23.428], [1.558, 10.466, 14.916], [2.85, 5.71, 18.063], [9.959, 7.79, 23.426], [4.585, 5.458, 20.02], [1.227, 5.21, 20.269], [6.457, 2.536, 23.421], [8.211, 5.124, 22.329], [4.709, 6.491, 23.806], [7.954, 3.339, 16.6], [4.918, 0.161, 20.189], [5.114, 9.482, 16.978], [6.645, 7.97, 14.123], [8.161, 6.666, 15.025], [6.533, 6.764, 19.458], [6.109, 3.723, 14.541], [2.95, 2.397, 19.374], [6.122, 9.636, 15.164], [4.067, 1.687, 14.968], [0.201, 7.878, 15.194], [0.52, 2.597, 19.752], [8.951, 1.137, 14.846], [9.118, 1.425, 16.92], [3.434, 8.293, 15.84], [1.965, 8.447, 14.347], [8.603, 2.096, 19.06], [6.484, 1.306, 14.243], [7.252, 8.355, 12.265], [8.142, 5.148, 20.228], [4.108, 3.789, 15.012], [0.581, 2.251, 17.435]]}, "structure_after_r2SCAN": {"cell_angstrom": [10.5, 10.5, 29.0], "elements": "O Si O Si O O O O O O Si O Si O O O O Si O Si O O O Si O O Si O O O O Si Si Si O O Si O Si O O O O O O O Si Si Si O Si O Si Si O Si O O O O Si O Si Si O O O O O O Si O O Hf O O O O O O O Hf O O Hf O O Hf Hf Hf Hf O O O O O Hf O O O O O Hf O Hf Hf Hf O Hf O Hf Hf O O O Hf O Hf Hf O O O O Hf O O O O O O Hf O O Hf O O Hf O O Hf Hf O O O In In O In O O O O O La O In O In O La O O In O", "tags": "10001100010110110101101110011001111100011100111000100111100001000000010011211212221112221112221121211221212112211211211221221222211222112112221111111111111111111111", "positions_angstrom": [[1.326, 3.013, 10.158], [8.499, 0.38, 6.367], [6.005, 5.307, 7.959], [9.253, 5.872, 6.902], [7.237, 2.481, 11.9], [7.005, 3.925, 9.839], [2.183, 1.842, 8.148], [8.112, 10.235, 7.81], [0.698, 2.908, 6.227], [6.432, 9.152, 9.55], [9.8, 2.844, 7.074], [9.953, 6.066, 10.475], [0.968, 1.731, 9.233], [5.594, 0.103, 7.34], [1.179, 1.832, 12.417], [8.7, 0.509, 11.012], [1.512, 9.627, 7.816], [6.548, 8.125, 10.815], [10.091, 1.973, 8.411], [9.044, 7.192, 9.739], [4.369, 3.992, 9.706], [7.318, 10.379, 5.355], [6.632, 1.152, 9.557], [4.071, 4.604, 11.173], [6.206, 0.264, 12.104], [7.854, 5.862, 6.07], [1.434, 7.113, 6.052], [10.474, 9.824, 12.432], [2.812, 8.283, 9.786], [1.994, 0.681, 5.787], [9.397, 4.352, 7.44], [10.012, 10.047, 10.886], [9.79, 6.499, 14.675], [1.503, 3.221, 11.738], [9.981, 6.53, 13.06], [5.031, 7.732, 11.183], [5.011, 2.874, 6.152], [5.503, 6.865, 5.852], [4.252, 7.87, 5.859], [7.494, 6.959, 10.171], [2.741, 8.167, 12.471], [0.674, 0.378, 10.08], [9.069, 6.907, 8.165], [4.816, 9.271, 5.144], [9.628, 8.665, 10.114], [3.247, 5.972, 11.054], [7.012, 4.026, 11.454], [2.5, 8.381, 8.208], [2.096, 2.129, 6.543], [8.59, 2.023, 6.344], [3.414, 7.597, 11.146], [5.71, 4.23, 5.571], [5.738, 3.947, 8.835], [9.779, 5.411, 11.928], [8.257, 4.824, 12.096], [7.163, 1.029, 11.087], [3.08, 3.649, 12.091], [1.685, 7.072, 7.672], [0.053, 6.23, 5.934], [9.991, 10.393, 6.061], [1.025, 9.971, 6.286], [5.55, 4.66, 11.897], [6.66, 10.376, 8.522], [6.28, 5.552, 6.358], [3.852, 8.416, 7.326], [5.303, 1.534, 5.27], [3.381, 3.003, 6.118], [5.571, 2.79, 7.696], [1.128, 8.597, 5.458], [0.428, 4.322, 12.208], [5.718, 0.02, 5.717], [2.946, 6.941, 5.367], [10.228, 5.09, 15.345], [9.841, 9.223, 19.252], [6.496, 9.185, 21.844], [7.31, 5.542, 17.559], [5.106, 4.52, 16.696], [6.493, 3.938, 21.845], [3.24, 8.538, 19.225], [8.246, 3.612, 23.656], [8.246, 8.863, 23.657], [4.744, 5.052, 22.138], [1.154, 2.537, 14.903], [1.09, -0.047, 19.928], [9.98, 6.029, 19.474], [9.994, 9.186, 21.84], [1.252, 1.17, 23.603], [8.244, 10.301, 22.13], [2.491, 1.242, 15.98], [3.083, 0.063, 19.341], [6.94, 4.879, 15.648], [9.998, 1.211, 21.649], [4.746, 1.17, 23.603], [2.992, 3.939, 21.846], [3.397, 0.089, 17.372], [10.04, 4.437, 18.187], [4.746, 10.3, 22.131], [2.682, 5.146, 15.164], [1.243, 3.61, 23.664], [6.442, 0.191, 17.638], [5.237, 7.397, 17.73], [6.495, 6.462, 21.654], [2.994, 7.716, 23.235], [5.526, 6.291, 14.887], [2.994, 2.463, 23.23], [4.161, 3.759, 18.417], [9.995, 2.465, 23.231], [2.999, 3.099, 16.741], [0.182, 0.821, 13.732], [1.24, 8.863, 23.658], [1.245, 5.05, 22.138], [1.102, 3.992, 16.224], [6.037, 2.919, 18.872], [2.997, 1.216, 21.643], [8.224, 10.205, 20.052], [2.724, 6.707, 19.527], [4.74, 3.61, 23.659], [6.72, 0.949, 19.377], [4.011, 6.362, 16.277], [9.998, 3.935, 21.844], [8.238, 1.173, 23.601], [0.746, 7.569, 19.206], [1.251, 6.422, 23.607], [1.244, 10.302, 22.13], [8.583, 7.557, 19.221], [2.999, 6.466, 21.651], [2.993, 9.19, 21.848], [9.994, 6.462, 21.654], [8.247, 6.422, 23.609], [9.734, 10.007, 17.562], [7.916, 3.8, 18.378], [6.493, 1.212, 21.645], [4.746, 8.859, 23.657], [6.496, 7.714, 23.235], [1.493, 10.353, 14.853], [2.857, 5.549, 17.865], [9.995, 7.718, 23.233], [4.592, 5.339, 19.832], [1.268, 5.114, 20.082], [6.493, 2.464, 23.228], [8.247, 5.052, 22.136], [4.745, 6.419, 23.613], [7.964, 3.211, 16.437], [4.939, 0.065, 20.018], [5.073, 9.309, 16.845], [6.642, 7.813, 14.003], [8.146, 6.522, 14.91], [6.576, 6.664, 19.229], [6.095, 3.536, 14.385], [2.969, 2.28, 19.17], [6.09, 9.461, 15.053], [4.038, 1.535, 14.802], [0.184, 7.71, 15.219], [0.568, 2.509, 19.587], [8.943, 1.034, 14.715], [9.161, 1.312, 16.775], [3.394, 8.144, 15.715], [1.873, 8.343, 14.275], [8.625, 1.977, 18.871], [6.469, 1.123, 14.16], [7.317, 8.375, 12.217], [8.192, 5.043, 20.036], [4.066, 3.639, 14.725], [0.63, 2.105, 17.286]]}, "run_times": ["melt and quench of 2 cells with the learned potential PET-MAD, 64 runs (164 atoms): 2,007 to 5,425 s each on 4 vCPUs (AMD EPYC, Intel Xeon).", "r²SCAN relaxation, 127 runs (164 atoms): 134 to 1,088 s each on 16 vCPUs (AMD EPYC, Intel Xeon).", "HSE06 single point, 4 runs (164 atoms): 428 to 749 s each on 16 vCPUs (AMD EPYC)."]}